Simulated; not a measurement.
{"formula": "Ti2VTe6", "space_group": "C2/m", "property": "magnetic ground state among collinear orders", "method": {"name": "r²SCAN+rVV10", "program": "dft", "known_error": "On metals of V to Ni other than oxides and halides in our tests, it told rightly whether a magnet has a net moment or is an antiferromagnet in 82 of 96, made strong magnets' net moments 14% too large on average, and gave moments to 13 of 22 that have no magnetic order. Its competing phases and elements may have used any of our builds. Put on one zero, their energies agreed within 0.13 meV per atom in nine of ten, but about one magnetic run in fifty ended in another state."}, "notes": ["The moments are spins alone, and a site's is that within a sphere whose radius is about 0.4 of its atom's shortest bond.", "A label such as Te3 counts that element's sites, in the structure's order.", "The values with spin–orbit coupling rest on a further run, with no atom moved and the spins started along c. All the others leave it out.", "Plain r²SCAN's moments in the antiferromagnetic metals that we tested were about right where the measured ones are large, but 1 to 2 μB too high where those are about 2 μB or less. Plain r²SCAN also gives moments, small or large, to many metals that have no magnetic order."], "caution": "Some of these results are doubtful; see the notes after them.", "values": {"magnetic_order": "antiferromagnetic", "kind_of_order_is_decided_in_this_method": true, "net_moment_μB_per_formula_unit": 0.0, "site_moments_μB": {"Ti": [0.09, -0.09], "V": [1.77, -1.77], "Te3": [0.08, -0.08]}, "with_spin_orbit": {"sizes_of_spin_moments_μB": {"V": 1.78}}, "without_it_on_the_same_k_points": {"sizes_of_spin_moments_μB": {"V": 1.76}}, "list_of_orders": [{"order": "the ground state's order (spins opposed in none of the V–V pairs at 3.74 Å, all at 7.60 Å and all at 9.32 Å)", "energy_meV_per_magnetic_atom": -6.9}, {"order": "parallel spins", "energy_meV_per_magnetic_atom": 0}, {"order": "spins opposed in none of the V–V pairs at 3.74 Å, none at 7.60 Å and all at 9.32 Å", "energy_meV_per_magnetic_atom": 1.5}, {"order": "spins opposed in none of the V–V pairs at 3.74 Å, all at 7.60 Å and none at 9.32 Å", "energy_meV_per_magnetic_atom": 3.3}, {"order": "spins opposed in all of the V–V pairs at 3.74 Å, half at 7.60 Å and none at 9.32 Å", "energy_meV_per_magnetic_atom": 41}]}, "structure": {"cell": {"a": 14.69, "b": 3.738, "c": 9.301, "beta": 109}, "sites": [["Ti", "4i", 0.3369, 0, 0.6724], ["V", "2a", 0, 0, 0], ["Te", "4i", 0.023, 0, 0.307], ["Te", "4i", 0.3066, 0, 0.36], ["Te", "4i", 0.3594, 0, 0.9759]], "relaxed_in": "r²SCAN+rVV10", "starting_structure": "a calculated one from the Alexandria database"}, "ground_state": {"method": "r²SCAN+rVV10", "program": "dft", "energy_above_hull_meV_per_atom": 28}, "notes_on_the_results": {"notes": ["By their coarse meshes of k-points, the list's energies can be several meV off.", "Spins are parallel out to 7.48 Å, and opposed in all of the V–V pairs at 7.58 Å and in all at 9.24 Å.", "This is the lowest state found from nine collinear starts. The list's distances and energies, per V, are from rougher runs with fewer k-points, on the structure relaxed from parallel spins. With the two compared states relaxed and with the full k-points, this state lies 5.6 meV per V below parallel spins. The list leaves out further states, from +26 up."]}}